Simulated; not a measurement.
{"formula": "Al3Te3I", "space_group": "Pnma", "property": "Bader charges", "method": {"name": "r²SCAN+rVV10, with Bader's analysis of the density", "program": "our DFT code", "known_error": "In our tests on over 100 crystals, our DFT code's and VASP's mean charges of an element differed by 0.01 e in the median, and by about 0.3 e at most, in perchlorates, where our DFT code's match a calculation with all the electrons."}, "notes": ["A Bader charge is not an oxidation state: in a salt it's usually smaller, and in an alloy it also counts how the atoms share the space.", "Our own script averages the atoms' charges, and gives any maximum of the density on a bond between two like atoms of a non-metal or metalloid to those atoms.", "The values leave out spin–orbit coupling.", "The remaining notes are on the crystal's structure and ground state.", "The gap in r²SCAN+rVV10 is typically 20 to 30% too narrow, by our tests."], "caution": "Some of these results are doubtful; see the notes after them.", "values": {"mean_charges_e": {"Al": null, "Te": -1.32, "I": -0.73}, "mean_basin_volumes_Å3": {"Al": 10.1, "Te": 48.3, "I": 50.4}, "electrons_outside_the_atoms_per_formula_unit": null}, "structure": {"cell": {"a": 11.303, "b": 4.107, "c": 19.886}, "sites": [["Al", "4c", 0.0481, 0.25, 0.1008], ["Al", "4c", 0.1651, 0.25, 0.6324], ["Al", "4c", 0.169, 0.25, 0.9924], ["Te", "4c", 0.0923, 0.25, 0.8657], ["Te", "4c", 0.177, 0.25, 0.4996], ["Te", "4c", 0.2258, 0.25, 0.1904], ["I", "4c", 0.4521, 0.25, 0.8313]], "relaxed_in": "r²SCAN+rVV10", "starting_structure": "a measured one from the Crystallography Open Database"}, "ground_state": {"method": "r²SCAN+rVV10", "program": "our DFT code", "energy_above_hull_meV_per_atom": 0, "magnetic_order": "none"}, "notes_on_the_results": {"notes": ["The density has maxima away from the nuclei, whose 0.67 electrons per formula unit belong to no atom.", "Some are so faint that a small change of the density could remove them. Al has +1.79 e with them and about +1.57 without, so its charge is not settled.", "The basins leave out 2% of the cell, where the density is under 0.001 electrons per bohr³ or belongs to no atom."]}, "run_times": {"this_property": ["Our DFT code, r²SCAN+rVV10 single point with Bader charges (28 atoms, 40 k-points): 39 s on 16 vCPUs (AMD EPYC)."]}}